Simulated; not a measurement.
{"formula": "Sr2ScAlO5", "space_group": "Cmc2_1", "property": "lattice thermal conductivity", "of": {"temperature_K": 600}, "method": {"name": "the phonons' Boltzmann equation with three-phonon, four-phonon and isotope scattering, and wave-like tunnelling between branches, on forces from r²SCAN", "program": "The DFT code, phono3py 4.13 and FourPhonon 1.3, with our own scripts for the force constants", "known_error": "In our test of r²SCAN near 300 K on 7 crystals with such strongly damped phonons, it was typically a factor of 1.4 from the measured value, and mostly too low."}, "notes": ["The crystal is taken as perfectly ordered, and any mixing of its elements on one kind of site, as in a solid solution, would usually lower the conductivity, and greatly if their masses differ widely.", "The conductivity is a mean over directions, for the perfect lattice as it is at 0 K, whether or not that survives to this temperature.", "The force constants were fitted to the forces in 78 randomly displaced supercells, with Born charges found by perturbation theory with r²SCAN.", "The strongest bonds set the cubic forces' share, which says little of a loosely held atom.", "The carriers' medians are weighted by the heat that each mode carries, and that of the free path needn't be the product of the other two. These medians follow whichever modes still carry the heat, so more scattering can raise them.", "The carriers' speed along a direction is only its part that way, and the figures that name no direction are of the mean.", "Branches are counted from the lowest at each wavevector.", "The phonons' mesh has 390 wavevectors, and a listed mode's share of the heat is that of all its equivalent wavevectors together. The modes nearest Γ also stand for the longer waves that the mesh misses, so their shares, and those of the lowest frequencies, depend on the mesh.", "Tunnelling between branches is in the conductivity, and is left out of the shares of the heat and of the medians.", "An element's sites are numbered in the order in which the structure lists them.", "Wavevectors q are in the reciprocal axes of the conventional cell. After ≡ comes the shortest equivalent one.", "The remaining notes are on the crystal's structure and ground state.", "The gap in r²SCAN is typically 20 to 30% too narrow, by our tests."], "caution": "Some of these results are doubtful; see the notes after them.", "structure": {"cell": {"a": 3.256, "b": 14.034, "c": 10.625}, "sites": [["Sr", "4a", 0, 0.1043, 0], ["Sr", "4a", 0, 0.138, 0.3547], ["Sc", "4a", 0, 0.2118, 0.6444], ["Al", "4a", 0, 0.4481, 0.2375], ["O", "4a", 0, 0.0438, 0.6618], ["O", "4a", 0, 0.288, 0.0178], ["O", "4a", 0, 0.3224, 0.2747], ["O", "4a", 0, 0.3506, 0.67], ["O", "4a", 0, 0.497, 0.8839]], "relaxed_in": "r²SCAN", "starting_structure": "a calculated one from the Alexandria database"}, "values": {"conductivity_W_per_m_K": 2.7, "conductivity_by_axis_W_per_m_K": {"a": 4.6, "b": 1.8, "c": 1.8}, "isotopically_pure_conductivity_W_per_m_K": 2.7, "conductivity_in_100_nm_grains_W_per_m_K": 2.3, "conductivity_by_axis_within_one_100_nm_grain_W_per_m_K": {"a": 4.1, "b": 1.5, "c": 1.5}, "frequency_below_which_heat_is_carried_in_100_nm_grains_cm-1": {"50%": 99, "90%": 433}, "percent_of_heat_by_the_lowest_three_branches_in_100_nm_grains": 45, "lattice_thermal_diffusivity_mm2_per_s": 0.94, "isochoric_heat_capacity_MJ_per_m3_K": 2.86, "heat_carriers": {"median_free_path_nm": 7.7, "median_speed_km_per_s": 2.8, "median_lifetime_ps": 2.7, "percent_of_heat_capacity_that_carries_half_the_heat": 1.1}, "heat_carriers_along_the_best_direction": {"median_speed_km_per_s": 2.3, "median_lifetime_ps": 1.5, "percent_of_heat_capacity_that_carries_half_the_heat": 2.5}, "heat_carriers_along_the_worst_direction": {"median_speed_km_per_s": 2.3, "median_lifetime_ps": 4.4, "percent_of_heat_capacity_that_carries_half_the_heat": 0.26}, "frequency_below_which_heat_is_carried_cm-1": {"50%": 78, "90%": 390}, "percent_of_heat_by_frequency_cm-1": {"0 to 100": 58, "100 to 200": 21, "200 to 300": 8, "300 to 400": 3, "400 to 500": 3, "500 to 600": 2, "over 600": 5}, "percent_of_heat_by_branch": {"1": 14, "2": 20, "3": 20, "4": 4, "5": 3, "6": 2, "7 to 54": 38}, "modes_that_carry_the_most_heat": [{"branch": 3, "at": "q = (1/13, 0, 0)", "equivalent_wavevectors": 2, "frequency_cm-1": 57, "speed_km_per_s": 6.8, "lifetime_ps": 11, "percent_of_heat": 4.2}, {"branch": 2, "at": "q = (0, 1/3, 0)", "equivalent_wavevectors": 2, "frequency_cm-1": 32, "speed_km_per_s": 4.0, "lifetime_ps": 21, "percent_of_heat": 2.8}, {"branch": 2, "at": "q = (1/13, 0, 0)", "equivalent_wavevectors": 2, "frequency_cm-1": 33, "speed_km_per_s": 4.1, "lifetime_ps": 18, "percent_of_heat": 2.4}, {"branch": 3, "at": "q = (1/13, 0, 1/5)", "equivalent_wavevectors": 4, "frequency_cm-1": 63, "speed_km_per_s": 6.0, "lifetime_ps": 5.1, "percent_of_heat": 2.4}, {"branch": 3, "at": "q = (1/13, 1/3, 0)", "equivalent_wavevectors": 4, "frequency_cm-1": 74, "speed_km_per_s": 6.0, "lifetime_ps": 4.6, "percent_of_heat": 2.2}, {"branch": 2, "at": "q = (1/13, 0, 1/5)", "equivalent_wavevectors": 4, "frequency_cm-1": 40, "speed_km_per_s": 3.8, "lifetime_ps": 11, "percent_of_heat": 2.1}, {"branch": 3, "at": "q = (0, 0, 1/5)", "equivalent_wavevectors": 2, "frequency_cm-1": 30, "speed_km_per_s": 4.6, "lifetime_ps": 16, "percent_of_heat": 2.1}, {"branch": 2, "at": "q = (1/13, 1/3, 1/5)", "equivalent_wavevectors": 8, "frequency_cm-1": 49, "speed_km_per_s": 3.5, "lifetime_ps": 6.8, "percent_of_heat": 2.0}], "heat_capacity_weighted_anharmonic_linewidth_percent_of_frequency": 4.6, "cubic_forces_at_classical_thermal_displacements_percent_of_harmonic": 23, "four_phonon_percent_of_heat_carrying_phonons_scattering": 10, "tunnelling_percent_of_conductivity": 20}, "ground_state": {"method": "r²SCAN", "program": "dft", "energy_above_hull_meV_per_atom": 78, "magnetic_order": "none"}, "notes_on_the_results": {"notes": ["The conductivity would be 11% higher without four-phonon scattering, and 2% lower in the relaxation-time approximation.", "Our own correction for the longest sound waves, which phono3py's mesh samples poorly, gives 11% of the conductivity.", "The grains' walls are taken to scatter every phonon. The conductivity in grains includes 0.55 W/(m K) of tunnelling, which was calculated again with the walls' scattering added to the modes' widths. The values by axis within one grain include tunnelling.", "Tunnelling isn't calculated again for the mean values without four-phonon scattering and with one isotope of each element, but is held at 0.55 W/(m K).", "By the fitted force constants, the lowest optical mode at Γ is 90 cm⁻¹, moving the atoms mostly along a, with 62% of its kinetic energy on Sr (32% on Sr2 and 30% on Sr1), 18% on Sc and 15% on O; and the lowest mode of the waves that double the cell, at the zone-boundary point q = (1, 0, 0) ≡ (0, 1, 0), is 53 cm⁻¹, with 62% of its kinetic energy on Sr (51% on Sr1 and 12% on Sr2), 19% on O and 12% on Al. A mode can be low because its atoms are heavy, so these shares needn't show which atom is held most loosely.", "At 600 K its phonons are strongly damped. Heat then also shifts their frequencies, which is left out, and can change the value by a third or more.", "A separate calculation of its harmonic spectrum, by frozen waves, found no imaginary mode at its own wavevectors.", "The remaining notes are on the crystal's structure and ground state.", "The crystal lies 78 meV per atom above another structure of this formula, one built by analogy with a form of Sr₂ScGaO₅, in space group Ima2."]}, "run_times": {"this_property": ["Drawing of randomly displaced supercells: 2 s on 4 vCPUs (AMD EPYC).", "r²SCAN single point, 18 runs: from 16 s to 32 s (both of those: 90 atoms, 2 k-points) on 4 vCPUs (Intel Xeon), summing to 7.6 min.", "r²SCAN single point, 64 runs: from 7 s (72 atoms, 4 k-points) to 35 s (90 atoms, 2×2×2 k-mesh) on 16 vCPUs, summing to 13 min.", "r²SCAN DFPT permittivity and Born charges with their ground state (18 atoms, 81 k-points, further k-points of its own for the field's response): 13 s on 16 vCPUs (AMD EPYC).", "phono3py and FourPhonon, phonon Boltzmann transport with three-phonon scattering and randomly sampled four-phonon processes, after a fit of force constants to given forces (18 atoms, 390 three-phonon q-points): 4.2 min on 16 vCPUs (AMD EPYC).", "Together these used 5.2 vCPU-hours."]}}